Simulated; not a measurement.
{"formula": "PuHBrCl", "space_group": "R3m", "property": "altermagnetism and spin splitting", "method": {"name": "r²SCAN+rVV10", "program": "dft", "known_error": "Its classing of a given order agreed with a second analysis for all 137 antiferromagnets in our tests, so it is as sure as the calculated order and structure."}, "notes": ["These values belong to the calculated collinear order, which may well not be the real one, and another order would have others.", "The values leave out spin–orbit coupling.", "The remaining notes are on the crystal's structure and ground state.", "A partly filled 5f shell has several states in r²SCAN, and a calculation can end in one that is up to 0.1 eV per atom above the lowest, with another gap and another ranking of the magnetic orders.", "The moments on plutonium are the spins alone, without the orbital moment, which opposes the spin and is usually as large or larger. The real moments on plutonium, and their order, may be quite different, or they may vanish. With five 5f electrons plutonium's real moment is about 1 μB at most, and with six it is zero, so a larger spin here doesn't mean a larger real moment.", "r²SCAN puts the filled 5f levels of plutonium too high and the empty ones too low, so the real gap may be much wider than r²SCAN's, as it was by 1.5 to 2 eV in our tests of three dioxides.", "With spin–orbit coupling a gap in r²SCAN+rVV10 is usually too narrow, so it needn't be nearer the real one than the gap without.", "r²SCAN+rVV10 can choose the wrong magnetic order, or give one to a crystal that really has none."], "caution": "The crystal's structure or ground state is in some doubt; see the notes after the results.", "values": {"is_altermagnet": false, "largest_spin_moment_within_a_sphere_μB": 4.28}, "structure": {"cell": {"a": 3.905, "c": 20.145}, "sites": [["Pu", "3a", 0, 0, 0], ["H", "3a", 0, 0, 0.3356], ["Br", "3a", 0, 0, 0.7641], ["Cl", "3a", 0, 0, 0.5805]], "relaxed_in": "r²SCAN+rVV10", "starting_structure": "a calculated one from the Alexandria database"}, "ground_state": {"method": "r²SCAN+rVV10", "program": "dft", "energy_above_hull_meV_per_atom": 0, "magnetic_order": "antiferromagnetic"}, "notes_on_the_results": {"notes": ["In the calculated order, spins are opposed in 2/3 of the Pu–Pu pairs at 3.91 Å. The real crystal's pattern can be another.", "It isn't an altermagnet, since a translation takes one spin's atoms to the other's, which makes the two spins' bands the same at every k-point. None of the orders that were searched is one.", "The remaining notes are on the crystal's structure and ground state.", "In its magnetic order, a distortion shifts atoms by up to 0.02 Å, which is averaged out in the structure that is given."]}}